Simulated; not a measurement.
{"formula": "LaInBi2", "space_group": "P4/mmm", "property": "Bader charges", "method": {"name": "r²SCAN+rVV10, with Bader's analysis of the density", "program": "our DFT code", "known_error": "In our tests on over 100 crystals, our DFT code's and VASP's mean charges of an element differed by 0.01 e in the median, and by about 0.3 e at most, in perchlorates, where our DFT code's match a calculation with all the electrons."}, "notes": ["A Bader charge is not an oxidation state: in a salt it's usually smaller, and in an alloy it also counts how the atoms share the space.", "Our own script averages the atoms' charges, and gives any maximum of the density on a bond between two like atoms of a non-metal or metalloid to those atoms.", "Electrons between the atoms, as in an electride, count as an atom's unless the density has a maximum there.", "The values leave out spin–orbit coupling."], "structure": {"cell": {"a": 5.07, "c": 4.601}, "sites": [["La", "1a", 0, 0, 0], ["In", "1c", 0.5, 0.5, 0], ["Bi", "2e", 0, 0.5, 0.5]], "relaxed_in": "r²SCAN+rVV10", "starting_structure": "a calculated one from the Alexandria database"}, "values": {"mean_charges_e": {"La": 1.41, "In": -0.1, "Bi": -0.65}, "mean_basin_volumes_Å3": {"La": 23.7, "In": 27.3, "Bi": 33.6}}, "ground_state": {"method": "r²SCAN+rVV10", "program": "our DFT code", "energy_above_hull_meV_per_atom": 30, "magnetic_order": "none"}, "notes_on_the_results": {"notes": ["The remaining notes are on the crystal's structure and ground state.", "Another structure of this formula, one built by analogy with a form of LaGaBi₂, in space group P6/mmm, lies 22 meV per atom below the crystal."]}, "run_times": {"this_property": ["Our DFT code, r²SCAN+rVV10 single point with Bader charges (4 atoms, 1,764 k-points): 24 s on 4 vCPUs (AMD EPYC)."]}}